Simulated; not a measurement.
{"formula": "Rb4Sm3BiSe8", "space_group": "R-3m", "property": "effective masses", "method": {"name": "r²SCAN+rVV10 without spin–orbit coupling or phonons, as the bare bands' conductivity masses, averaged over each edge's carriers at 300 K", "program": "Our DFT code and BoltzTraP2 26.3.1", "known_error": "Without spin–orbit coupling, masses in compounds of Tl, Pb, Bi, Po or At can be far off, and in our tests on two lead chalcogenides were about four times the measured ones or more."}, "notes": ["A carrier's mass is the harmonic mean over directions.", "The distance to the next band is the least at one k-point, among the states within 0.1 eV of the edge.", "Spin–orbit coupling on its heavy atoms can change the masses markedly.", "Real 4f levels, which are left out, can lie within the gap, and then take the place of a band edge.", "Spin–orbit coupling splits a degenerate valence top, and can make the holes' density-of-states mass lighter.", "The calculated cell is nearly 4 copies of a smaller one. That folds the bands, so the next band can be the same one, brought from another wavevector.", "The remaining notes are on the crystal's structure and ground state.", "Sm is calculated as trivalent, with its 4f electrons held in the core, so their moment and levels are left out. Its PAW file is pslibrary's, regenerated with an added f projector that was set by agreement with VASP.", "Sm's empty 4f level may really lie below the conduction band, and narrow the gap.", "Without spin–orbit coupling, the gap in r²SCAN+rVV10 of a compound of Pb, Bi or Po can be far wider than the real one, as it is in PbTe and Bi₂Te₃.", "With spin–orbit coupling a gap in r²SCAN+rVV10 is usually too narrow, so it needn't be nearer the real one than the gap without.", "The ground state's values with spin–orbit coupling are our DFT code's without it, plus the changes that VASP finds in r²SCAN, since our DFT code can't add it with our PAW files that hold 4f electrons in the core."], "caution": "The crystal's structure or ground state is in some doubt; see the notes after the results.", "structure": {"cell": {"a": 8.569, "c": 23.705}, "sites": [["Rb", "3a", 0, 0, 0], ["Rb", "9e", 0.5, 0, 0], ["Sm", "9d", 0.5, 0, 0.5], ["Bi", "3b", 0, 0, 0.5], ["Se", "6c", 0, 0, 0.2337], ["Se", "18h", 0.1656, 0.8344, 0.0993]], "relaxed_in": "r²SCAN+rVV10", "starting_structure": "a calculated one from the Alexandria database"}, "values": {"electron_mass_mₑ": 0.68, "electron_masses_by_direction_mₑ": {"in the ab plane": 0.64, "along c": 0.78}, "electron_density_of_states_mass_mₑ": 1.1, "effective_density_of_conduction_states_at_300_K_per_cm3": 2.8e+19, "distance_to_the_next_conduction_band_eV": 0.0, "hole_mass_mₑ": 1.4, "hole_masses_by_direction_mₑ": {"in the ab plane": 1.0, "along c": 7.2}, "hole_density_of_states_mass_mₑ": 4.9, "effective_density_of_valence_states_at_300_K_per_cm3": 2.7e+20, "distance_to_the_next_valence_band_eV": 0.0}, "ground_state": {"method": "r²SCAN+rVV10", "program": "our DFT code", "energy_above_hull_meV_per_atom": 0, "magnetic_order_without_4f_moments": "none"}, "notes_on_the_results": {"notes": ["Two bands meet at the conduction bottom, to within 5 meV.", "Two bands meet at the valence top, to within 5 meV.", "The remaining notes are on the crystal's structure and ground state.", "The ground state's band edges weren't searched for again with spin–orbit coupling, so its gap with that may be too wide."]}, "run_times": {"this_property": ["Our DFT code, r²SCAN+rVV10 single point with band energies, 6 runs (16 atoms, 25 k-points): from 12 s (bands at 17 k-points) to 2.5 min (bands at 320 k-points) on 16 vCPUs (Intel Xeon), summing to 5.0 min.", "BoltzTraP2, band interpolation and Boltzmann transport (16 atoms, 8 bands, 541 irreducible k-points): 7 s on 4 vCPUs (AMD EPYC).", "Together these used 81 vCPU-minutes."]}}